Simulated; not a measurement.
{"formula": "Fr2NaInSb2", "space_group": "Ibam", "property": "electric field gradients and quadrupole couplings", "method": {"name": "r²SCAN+rVV10", "program": "dft", "known_error": "In our tests on 74 crystals, 83 quadrupole couplings of various elements lay typically 10% from the measured ones, and within 25% four times in five, though small ones can be far off."}, "notes": ["The gradients are for atoms at rest. Vzz is the tensor's principal value of largest size. A coupling is the size of eQVzz/h, for the isotope's tabulated quadrupole moment Q (Stone, IAEA, INDC(NDS)-0833, 2021).", "Spin–orbit coupling is left out, which can move the gradients at and beside In and Sb. In our tests it moved some heavy elements' by next to nothing, and Bi's in Bi₂Se₃ by over half.", "We haven't compared a gradient at Fr with measurement, so the known error doesn't cover it.", "The remaining notes are on the crystal's structure and ground state.", "Nearly all the compounds of Fr from which the hull is built are copies of like elements' compounds, so a missing competing phase is likelier than usual.", "Without spin–orbit coupling, a narrow gap in r²SCAN+rVV10 of a compound of Sb, Te, Hg or Tl can be too wide as well as too narrow.", "With spin–orbit coupling a gap in r²SCAN+rVV10 is usually too narrow, so it needn't be nearer the real one than the gap without."], "structure": {"cell": {"a": 7.401, "b": 17.483, "c": 7.344}, "sites": [["Fr", "8j", 0.2323, 0.1738, 0], ["Na", "4a", 0, 0, 0.25], ["In", "4b", 0.5, 0, 0.25], ["Sb", "8j", 0.2178, 0.4086, 0]], "relaxed_in": "r²SCAN+rVV10", "starting_structure": "a guess, made by putting other elements into another crystal's structure, with its cell estimated from like compounds, by learned potentials and a fit to DFT's volumes"}, "values": {"sites": {"Fr": {"Vzz_1e21_V_per_m2": -7.8, "asymmetry": 0.29}, "Na": {"Vzz_1e21_V_per_m2": 0.75, "asymmetry": 0.15, "isotope": "23Na", "quadrupole_coupling_size_MHz": 1.87, "highest_NQR_line_MHz": 0.941}, "In": {"Vzz_1e21_V_per_m2": 1.37, "asymmetry": 0.2, "isotope": "115In", "quadrupole_coupling_size_MHz": 25.5, "highest_NQR_line_MHz": 4.24}, "Sb": {"Vzz_1e21_V_per_m2": -21.6, "asymmetry": 0.09, "Vzz_axis": "at 88° to its shortest bond (to In)", "isotope": "121Sb", "quadrupole_coupling_size_MHz": 283, "highest_NQR_line_MHz": 84.8}}}, "ground_state": {"method": "r²SCAN+rVV10", "program": "dft", "energy_above_hull_meV_per_atom": 0, "magnetic_order": "none"}, "notes_on_the_results": {"notes": ["Among the atoms of Sb, Vzz lies along 2 different directions.", "By Löwdin's projections, Sb's p orbital along the axis of Vzz holds 1.64 electrons, and the two across it 1.29 each on average. These counts move charge from anions to cations, so they compare only between sites with like neighbours, and to about 0.03 electron. In our tests such counts followed large changes of a gradient, but not always those of about 10%."]}, "run_times": {"this_property": ["r²SCAN+rVV10 single point with electric field gradients (12 atoms, 75 k-points): 69 s on 4 vCPUs (Intel Xeon).", "r²SCAN+rVV10 single point (12 atoms, 75 k-points): 71 s on 4 vCPUs (Intel Xeon).", "Together these used 9.3 vCPU-minutes."]}}